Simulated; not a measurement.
{"formula": "CuS2Br", "space_group": "P2_1/c", "property": "refractive index and optical absorption", "method": {"name": "r²SCAN+rVV10 by independent particles, moved to HSE06's gap, without excitons, local fields, phonons or spin–orbit coupling", "program": "dft", "known_error": "In our tests on 54 crystals with direct gaps over 1.2 eV, it missed the refractive index measured below the gap by 3% on average, while Abbe numbers were about a quarter too high, and absorption near the edge was often only half the measured."}, "notes": ["Local fields would lower the index and the absorption most for light polarised perpendicular to its layers. In our tests on four layered semiconductors, that index less the one within the layers was 0.2 to 0.6 too high, so a large birefringence may be half the real one, and a small one many times too small or of the wrong sign.", "The onsets share the error of HSE06's gap. In our tests on 80 compounds of Cu or Ag, HSE06 missed the measured gap by 0.35 eV on average, and was usually too narrow.", "Coordinates of k are in the reciprocal axes of the conventional cell.", "The remaining notes are on the crystal's structure and ground state.", "r²SCAN+rVV10 puts Cu's and Ag's filled d levels too high, so such a compound's gap is typically 0.6 to 1.1 eV too narrow, and can close."], "caution": "Some of these results are doubtful; see the notes after them.", "structure": {"cell": {"a": 7.493, "b": 4.736, "c": 12.11, "beta": 120.38}, "sites": [["Cu", "4e", 0.1885, 0.2183, 0.2476], ["S", "4e", 0.3096, 0.533, 0.1661], ["S", "4e", 0.4413, 0.5984, 0.8307], ["Br", "4e", 0.1229, 0.0327, 0.8969]], "relaxed_in": "r²SCAN+rVV10", "starting_structure": "a guess, made by putting other elements into another crystal's structure, and relaxing or resizing it with learned potentials"}, "values": {"refractive_index_at_long_wavelengths": 2.68, "electronic_permittivity": 7.27, "refractive_index_at_589_nm": 3.5, "refractive_index_at_589_nm_by_polarisation": {"perpendicular to the ab plane": 2.58, "along b": 3.55, "along a": 4.35}, "birefringence_at_long_wavelengths": 0.784, "birefringence_at_589_nm": 1.774, "abbe_number": null, "onset_of_direct_absorption_at_1_per_μm_eV": 1.79, "onset_above_band_gap_eV": 0.08, "onset_of_direct_absorption_at_10_per_μm_eV": 2.06, "direct_absorption_at_589_nm_per_μm": 12, "efficiency_of_an_ideal_solar_cell_0.5_μm_thick_by_direct_absorption_percent": 25.7}, "ground_state": {"method": "r²SCAN+rVV10", "program": "dft", "energy_above_hull_meV_per_atom": 0, "magnetic_order": "none"}, "notes_on_the_results": {"notes": ["Every transition is moved up by 0.65 eV, which makes the least direct gap 1.75 eV, as in HSE06. The band gap in HSE06 is 1.70 eV, and without phonons nothing is absorbed between the two.", "The transition across r²SCAN+rVV10's least direct gap, at a point near k = (0.42, 0, −0.42), is weak: its Kane energy 2|p|²/m is 0.14 eV, as a mean over polarisations. The first transition at that point whose mean Kane energy is 1 eV or more lies 1.31 eV higher.", "Some polarisation reaches 1 per μm at 1.76 eV, and at 1.99 eV all of them do, a spread of 0.24 eV. The first polarisation lies along b and the last nearly perpendicular to the ab plane, 90° apart.", "Up to 9 eV, the mean ε₂, smoothed by 0.1 eV, has peaks of 11 at 2.7 eV, 4.6 at 5.6 eV and 4.3 at 6.5 eV.", "Light of 589 nm lies above the direct gap, so the index there is the real part of a complex one, which we haven't tested and which can change fast with the wavelength. The mean index rises by 0.1310 from 656 to 486 nm, for an Abbe number of 19.0, which doesn't count, since the crystal absorbs at or near those wavelengths.", "The mean indices, the absorption, its onsets and the efficiency are from n and k averaged over the three principal polarisations, whose permittivities are the eigenvalues of the complex tensor. The electronic permittivity is the mean of those eigenvalues in the static limit, and so needn't be the mean index squared. At 589 nm the three polarisations have indices of 2.59, 3.55 and 4.35, and coefficients 4πk/λ of 2.0, 8.0 and 27 per μm. The onsets that are given for single polarisations are for linear ones, which needn't be these. Where the polarisations differ much, a real film or powder can be far from their mean, depending on its grains' size and orientation.", "Sunlight (AM1.5G) offers 22.3 mA/cm² above the band gap of 1.70 eV, of which a film 500 nm thick on a mirror, with no reflection at its front, absorbs 19.9 by direct transitions. With only the radiative loss of a perfect absorber with that gap, a film's efficiency would be 25.7%."]}, "run_times": {"this_property": ["HSE06 single point with band energies (16 atoms, 50 k-points, bands at 8 k-points): 45 s on 16 vCPUs (Intel Xeon).", "r²SCAN+rVV10 single point with independent-particle optics (16 atoms, 48 k-points, 24-point k-mesh for the optics, 145 bands, k·p interpolation between the k-points): 79 s on 4 vCPUs (Intel Xeon).", "r²SCAN+rVV10 single point with independent-particle optics (16 atoms, 48 k-points, 1 k-point for the optics, 24 empty bands): 45 s on 4 vCPUs (Intel Xeon).", "Together these used 20 vCPU-minutes."]}}